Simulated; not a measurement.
{"formula": "Hf2ON2", "space_group": "P1", "property": "spin–orbit splittings at the band edges", "method": {"name": "r²SCAN with spin–orbit coupling", "program": "dft", "known_error": "In our tests on 11 semiconductors with no atom heavier than tellurium, r²SCAN's split-off energies were typically 5% under the measured ones (in Carrier and Wei, arXiv:cond-mat/0403409), while its gaps are usually too narrow, and its spin splittings have had only one test against measurement (Sakano et al., arXiv:1205.3005)."}, "notes": ["The bands, and so the gap, were made self-consistent with spin–orbit coupling, with no atom moved.", "Coordinates of k are in the reciprocal axes of the conventional cell.", "The remaining notes are on the crystal's structure and ground state.", "The gap in r²SCAN is typically 20 to 30% too narrow, by our tests."], "caution": "The crystal's structure or ground state is in some doubt; see the notes after the results.", "structure": {"cell": {"a": 8.685, "b": 8.695, "c": 8.713, "alpha": 109.42, "beta": 109.41, "gamma": 109.45}, "sites": [["Hf", "1a", 0, 0, 0], ["Hf", "1a", 0.0088, 0.5004, 0.5115], ["Hf", "1a", 0.035, 0.3192, 0.7865], ["Hf", "1a", 0.2086, 0.0257, 0.7493], ["Hf", "1a", 0.2379, 0.7765, 0.0259], ["Hf", "1a", 0.248, 0.2856, 0.5373], ["Hf", "1a", 0.2938, 0.5398, 0.3222], ["Hf", "1a", 0.4663, 0.2545, 0.2869], ["Hf", "1a", 0.4872, 0.0717, 0.5678], ["Hf", "1a", 0.5033, 0.5752, 0.0769], ["Hf", "1a", 0.5313, 0.8235, 0.7955], ["Hf", "1a", 0.7201, 0.0291, 0.2481], ["Hf", "1a", 0.74, 0.2771, 0.029], ["Hf", "1a", 0.7614, 0.7867, 0.5317], ["Hf", "1a", 0.7819, 0.5367, 0.8233], ["Hf", "1a", 0.9604, 0.7484, 0.2815], ["O", "1a", 0.0176, 0.5163, 0.2604], ["O", "1a", 0.2032, 0.2513, 0.2644], ["O", "1a", 0.2937, 0.3209, 0.8064], ["O", "1a", 0.4962, 0.0143, 0.3146], ["O", "1a", 0.5102, 0.8214, 0.5187], ["O", "1a", 0.713, 0.2944, 0.2717], ["O", "1a", 0.7339, 0.74, 0.7622], ["O", "1a", 0.7861, 0.2765, 0.8027], ["N", "1a", 0.0071, 0.5563, 0.7633], ["N", "1a", 0.0182, 0.7979, 0.0791], ["N", "1a", 0.2151, 0.0132, 0.4887], ["N", "1a", 0.2335, 0.5436, 0.0713], ["N", "1a", 0.2685, 0.0314, 0.0096], ["N", "1a", 0.2846, 0.5588, 0.5775], ["N", "1a", 0.4757, 0.7737, 0.9913], ["N", "1a", 0.4797, 0.0464, 0.8064], ["N", "1a", 0.5221, 0.5122, 0.3037], ["N", "1a", 0.523, 0.3298, 0.5693], ["N", "1a", 0.6985, 0.5041, 0.0214], ["N", "1a", 0.7604, 0.8285, 0.3087], ["N", "1a", 0.8016, 0.0632, 0.0527], ["N", "1a", 0.9726, 0.0566, 0.7723], ["N", "1a", 0.9774, 0.239, 0.5027], ["N", "1a", 0.9878, 0.7477, 0.5466]], "relaxed_in": "r²SCAN", "starting_structure": "a calculated one from the Materials Project"}, "values": {"r²SCAN_gap_without_the_coupling_eV": 2.35, "r²SCAN_gap_with_the_coupling_eV": 2.33, "valence_top_at": "near k = (−0.46, 0.5, 0.38)", "conduction_bottom_at": "Γ", "valence_spin_splitting_meV": 49, "conduction_spin_splitting_meV": 0, "conduction_spin_splitting_coefficient_α_eV_Å": 0.07}, "ground_state": {"method": "r²SCAN", "program": "dft", "energy_above_hull_meV_per_atom": 9, "magnetic_order": "none"}, "notes_on_the_results": {"notes": ["Without the coupling, neither edge is a threefold level that lies clear of the other bands, so no split-off energy is given.", "Spins at the valence edge: the band's two branches lie 49 meV apart. The edge lies 0.097 Å⁻¹ from the zone-boundary point k = (−0.5, 0.5, 0.5), where time reversal makes them meet, and 29 meV higher than the band there. The mean of the two branches is higher at the edge too, and without the coupling the edge already lies 0.13 Å⁻¹ from that point. So it has been moved by something besides the splitting, and no linear coefficient describes it. Close to that point the band's branches part by 2αk, with α of 0.51 eV Å roughly along [1 1 3] and next to nothing across it, which doesn't count as the edge's.", "Spins at the conduction edge: the band's two branches lie within 1 meV of each other. Near Γ they part by 2αk, with a linear coefficient α of 0.07 eV Å roughly along [0 3 −1], under 0.05 along [3 2 2], and next to nothing at right angles to both. The spins mix Rashba's pattern with Dresselhaus's. Their component along any one axis makes up at most 79% of their squared length, with each direction of k weighted by its splitting squared. Rashba's pattern makes up 66% of the spins' squared length, with the same weights.", "The remaining notes are on the crystal's structure and ground state.", "The crystal lies 9 meV per atom above another structure of this formula, one from the Materials Project in space group P1 too but with its atoms arranged differently."]}, "run_times": {"this_property": ["r²SCAN+SOC single point with band energies (40 atoms, 3×3×3 k-mesh, with a search for the band edges over many further k-points): 19 min on 16 vCPUs (Intel Xeon)."]}}